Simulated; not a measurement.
{"formula": "FeNiGe", "space_group": "P6_3/mmc", "property": "band gap", "method": {"name": "HSE06, without phonons or spin–orbit coupling", "program": "dft", "known_error": "In our tests HSE06 closed several narrow gaps, of up to 0.3 eV, and an optical one of 0.75 eV. A zero can also be false where the real crystal has a lower symmetry."}, "notes": ["The remaining notes are on the crystal's structure and ground state.", "r²SCAN puts the magnetic metals Cr, Fe and Co too low in energy beside many of their compounds, so one that has been made can seem unstable, most of all where that element is among its competing phases.", "r²SCAN can give a metal moments that are too large, or that the real one lacks, and can choose the wrong order."], "caution": "The crystal's structure or ground state is in some doubt; see the notes after the results.", "structure": {"cell": {"a": 4.069, "c": 5.074}, "sites": [["Fe", "2a", 0, 0, 0], ["Ni", "2c", "1/3", "2/3", 0.25], ["Ge", "2d", "1/3", "2/3", 0.75]], "relaxed_in": "r²SCAN", "starting_structure": "a calculated one from the Open Quantum Materials Database"}, "values": {"band_gap_eV": 0.0}, "ground_state": {"method": "r²SCAN", "program": "dft", "energy_above_hull_meV_per_atom": 52, "band_gap_eV": 0.0, "magnetic_order": "antiferromagnetic"}, "notes_on_the_results": {"notes": ["The remaining notes are on the crystal's structure and ground state.", "In its magnetic order, a distortion strains the crystal by up to 2.1% and shifts atoms by up to 0.03 Å, which is averaged out in the structure that is given."]}, "run_times": {"this_property": ["HSE06 single point with band energies (24 atoms, 64 k-points, bands at 7 k-points, spin-polarised): 2.1 min on 32 vCPUs (AMD EPYC).", "HSE06 single point (24 atoms, 64 k-points, spin-polarised): 2.6 min on 16 vCPUs (AMD EPYC).", "Together these used 1.8 vCPU-hours."]}}